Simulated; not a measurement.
{"formula": "RhPt2Ge3", "space_group": "R-3c", "property": "orbital make-up of the electronic states", "method": {"name": "r²SCAN, with Löwdin's projections of the states", "program": "our DFT code", "known_error": "In our tests on 61 crystals, our DFT code and VASP agreed within 0.05 eV on a centre and 1 point on a share nine times in ten, but another choice of orbitals often changes a share by 10 to 60% of itself, and typically moves a centre by 0.1 eV, or by 0.3 for an early metal's d and 0.7 for a metal's p."}, "notes": ["Our DFT code projects the states on free atoms' orbitals, made orthogonal by Löwdin's method, and our own script averages over energy, so counts and shares are approximate.", "A shell's centre is the mean energy of the middle 80% of its filled states, over all its element's atoms, and its marks are the means around their 10% and 90% points. Its count includes its share of the bonds, so a formally empty shell has one too.", "Energies are from the Fermi level, and states are counted down to −12 eV, or −17 for Ge 4s and Ge 4p. A shell may have gaps between its marks, so its centre is a mean and needn't be a level. Weight in a distant band can pull a mark far out, and the centre too.", "Densities of states are of both spins, and are converged to about 5%, except beside narrow peaks and in dips. Those at the Fermi level are averaged over about 0.1 eV, so beside a steep edge they take in its tail.", "The rest of the states lies in shells that aren't named, such as most elements' outer s, or in no orbital, as between the atoms. Most metals' empty p shells aren't projected on, so their neighbours' counts and shares take in part of that weight.", "These states are calculated without spin–orbit coupling, which would split Pt 5d."], "structure": {"cell": {"a": 6.536, "c": 16.231}, "sites": [["Rh", "6b", 0, 0, 0], ["Pt", "12c", 0, 0, 0.1672], ["Ge", "18e", 0.3399, 0, 0.25]], "relaxed_in": "r²SCAN", "starting_structure": "a calculated one from the Alexandria database"}, "values": {"filled_shells": {"Rh 4d": {"electrons_per_atom": 8.4, "centre_eV": -2.92, "lower_mark_eV": -5.6, "upper_mark_eV": -1.4}, "Pt 5d": {"electrons_per_atom": 8.9, "centre_eV": -4.25, "lower_mark_eV": -6.6, "upper_mark_eV": -2.1}, "Ge 4s": {"electrons_per_atom": 1.5, "centre_eV": -9.23, "lower_mark_eV": -11.1, "upper_mark_eV": -3.2}, "Ge 4p": {"electrons_per_atom": 2.6, "centre_eV": -4.18, "lower_mark_eV": -7.3, "upper_mark_eV": -0.9}}, "states_at_the_fermi_level_per_eV_per_atom": 0.4, "mean_states_per_eV_per_atom_in_ranges_from_the_fermi_level": {"−1.5 to 0 eV": 0.35, "−0.3 to 0 eV": 0.36, "0 to 0.3 eV": 0.39, "0 to 1.5 eV": 0.39}, "shares_at_the_fermi_level_percent": {"Ge 4p": 47, "Pt 5d": 20, "Rh 4d": 20, "Ge 4s": 8, "the rest": 6}, "states_at_the_fermi_level_per_eV_per_atom_of_its_element": {"Rh 4d": 0.47, "Pt 5d": 0.25, "Ge 4s": 0.061, "Ge 4p": 0.38}}, "ground_state": {"method": "r²SCAN", "program": "our DFT code", "energy_above_hull_meV_per_atom": 77, "magnetic_order": "none"}, "notes_on_the_results": {"notes": ["Within 1.5 eV of the Fermi level the density of states, per eV and atom and averaged over about 0.1 eV, is highest (0.47) at +0.60 eV. Within 1.5 eV of the Fermi level it is lowest (0.28) at +1.45 eV."]}, "run_times": {"this_property": ["Our DFT code, r²SCAN single point with density of states (12 atoms, 7×7×7 k-mesh, 12×12×12 k-mesh for the density of states): 41 s on 16 vCPUs (Intel Xeon)."]}}